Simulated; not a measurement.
{"formula": "Mg5Ag2Ga", "space_group": "Pbam", "property": "orbital make-up of the electronic states", "method": {"name": "r²SCAN, with Löwdin's projections of the states", "program": "our DFT code", "known_error": "In our tests on 61 crystals, our DFT code and VASP agreed within 0.05 eV on a centre and 1 point on a share nine times in ten, but another choice of orbitals often changes a share by 10 to 60% of itself, and typically moves a centre by 0.1 eV, or by 0.3 for an early metal's d and 0.7 for a metal's p."}, "notes": ["Our DFT code projects the states on free atoms' orbitals, made orthogonal by Löwdin's method, and our own script averages over energy, so counts and shares are approximate.", "A shell's centre is the mean energy of the middle 80% of its filled states, over all its element's atoms, and its marks are the means around their 10% and 90% points. Its count includes its share of the bonds, so a formally empty shell has one too.", "Energies are from the Fermi level, and states are counted down to −12 eV, or −17 for Ga 4s and Ga 4p. A shell may have gaps between its marks, so its centre is a mean and needn't be a level. Weight in a distant band can pull a mark far out, and the centre too.", "Densities of states are of both spins, and are converged to about 5%, except beside narrow peaks and in dips. Those at the Fermi level are averaged over about 0.1 eV, so beside a steep edge they take in its tail."], "caution": "Some of these results are doubtful; see the notes after them.", "values": {"filled_shells": {"Ag 4d": {"electrons_per_atom": 9.9, "centre_eV": -5.44, "lower_mark_eV": -5.8, "upper_mark_eV": -4.9}, "Ga 4s": {"electrons_per_atom": 1.7, "centre_eV": -6.4, "lower_mark_eV": -8.3, "upper_mark_eV": -2.3}, "Ga 4p": {"electrons_per_atom": 3.7, "centre_eV": -2.63, "lower_mark_eV": -5.7, "upper_mark_eV": -0.6}}, "states_at_the_fermi_level_per_eV_per_atom": 0.28, "mean_states_per_eV_per_atom_in_ranges_from_the_fermi_level": {"−1.5 to 0 eV": 0.31, "−0.3 to 0 eV": 0.28, "0 to 0.3 eV": 0.25, "0 to 1.5 eV": 0.31}, "shares_at_the_fermi_level_percent": {"Ga 4p": 21, "Ga 4s": 3, "Ag 4d": 3, "the rest": 74}, "states_at_the_fermi_level_per_eV_per_atom_of_its_element": {"Ag 4d": 0.029, "Ga 4s": 0.058, "Ga 4p": 0.46}}, "structure": {"cell": {"a": 5.919, "b": 11.357, "c": 4.548}, "sites": [["Mg", "2a", 0, 0, 0], ["Mg", "4g", 0.121, 0.2648, 0], ["Mg", "4h", 0.1638, 0.6113, 0.5], ["Ag", "4h", 0.141, 0.866, 0.5], ["Ga", "2c", 0, 0.5, 0]], "relaxed_in": "r²SCAN", "starting_structure": "a calculated one from the Alexandria database"}, "ground_state": {"method": "r²SCAN", "program": "our DFT code", "energy_above_hull_meV_per_atom": 29, "magnetic_order": "none"}, "notes_on_the_results": {"notes": ["Within 1.5 eV of the Fermi level the density of states, per eV and atom and averaged over about 0.1 eV, is highest (0.37) at the upper end of that range. Within 1.5 eV of the Fermi level it is lowest (0.25) at +0.10 eV.", "The rest of the states lies in shells that aren't named, such as most elements' outer s, or in no orbital, as between the atoms. At the Fermi level it is so large that the named shells are a poor description. Most metals' empty p shells aren't projected on, so their neighbours' counts and shares take in part of that weight."]}, "run_times": {"this_property": ["Our DFT code, r²SCAN single point with density of states (16 atoms, 144 k-points, 990-point k-mesh for the density of states): 30 s on 16 vCPUs (AMD EPYC)."]}}